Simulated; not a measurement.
{"material": "amorphous Ti₆₅Al₃₅ oxide", "family": "optical oxide films and glasses", "design": {"base": "Ti", "second": "Al", "second_percent": 35, "third": null, "third_percent": 0, "fourth": null, "fourth_percent": 0}, "nominal_atomic_percent": {"Al": 12.39, "O": 64.6, "Ti": 23.01}, "method": "One cell of this glass, which learned potentials quenched from the melt and DFT then relaxed. One cell's values scatter about the glass's. Springs kept the hot anions from pairing. So fast a quench leaves more disorder than a real glass has, and the composition may really crystallise or unmix. VASP then calculated the cells in r²SCAN+rVV10 at one k-point, without spin. A cell counts as relaxed if no force is over 0.15 eV/Å. A learned potential proposes how the ions follow a strain or a field, and directions in which it slides are pinned. That can leave one cell's modulus a fifth too high. The moduli are Voigt's averages, an upper bound. Neighbours are counted within 1.32 times the cation's usual distance to its three nearest anions, and their means are over the cations. The mean bond length averages each kind of bond's median. The formation energy is from the elements' crystals and molecules, whose runs had their own cutoff and k-meshes, with no correction. The electrons' responses are plain r²SCAN's. The spectrum is of independent electrons on a finer mesh, with the empty bands raised by HSE06's shift. Tauc's line is fitted where α is 30,000 to 200,000 per cm, and no gap is given where it ends well below the cells' lowest transitions. The index is at 633 nm, from ε∞ in a finite field, with that spectrum's dispersion.", "check_against_measurements": {"summary": "Against measurements on dense films and bulk glasses of oxides and oxynitrides, this method's mean error, and its root-mean-square error in a change, were: density 1% low and 5% (45 cases); Young's modulus 18% low and 21% (29 cases); index 1% high and 3% (34 cases); dielectric constant κ 3% low and 37% (76 cases); Tauc gap 13% low and 23% (31 cases, and 1 with no value). Over amorphous materials of all sorts, they were 1% high and 2% for 50 bond lengths, and 1% high and 13% for 53 coordination numbers. No formation energy or thermal conductivity was compared.", "properties": {"density": {"bar": "met", "least_change_taken_as_resolved": "12%"}, "Young's modulus": {"bar": "missed, with an error in a change of 21% (23% among films), against a bar of 11% and 64% for predicting no change", "least_change_taken_as_resolved": "26%"}, "refractive index": {"bar": "missed, with an error in a change of 4.1% among films, against a bar of 3.5% and 19% for predicting no change", "least_change_taken_as_resolved": "7%"}, "dielectric constant κ": {"bar": "missed, with an error in a change of 37% (45% among films), against a bar of 15% and 90% for predicting no change", "least_change_taken_as_resolved": "57%"}, "Tauc gap": {"bar": "missed, with an error in a change of 23%, against a bar of 9% and 39% for predicting no change", "least_change_taken_as_resolved": "26%"}, "mean bond length": {"bar": "missed, with an error in a change of 2.7% among films, against a bar of 2% and 22% for predicting no change", "least_change_taken_as_resolved": "4%"}, "mean coordination number": {"bar": "missed, with an error in a change of 13% (15% among films), against a bar of 10% and 69% for predicting no change", "least_change_taken_as_resolved": "17%"}}}, "atoms_in_the_cell": {"Al": 12, "O": 62, "Ti": 22}, "density_g_per_cm3": 3.811, "youngs_modulus_gpa": 157.024, "mean_coordination": 5.5, "mean_bond_length_angstrom": 1.905, "formation_energy_ev_per_atom": -3.277, "bulk_modulus_gpa": 130.576, "shear_modulus_gpa": 60.413, "failures": [], "structure_from_the_learned_potential": {"cubic_cell_side_angstrom": 10.103, "positions_angstrom": {"Al": [[2.701, 0.477, 3.411], [5.442, 8.198, 5.082], [4.042, 7.646, 2.45], [8.676, 3.189, 0.298], [5.514, 4.747, 1.281], [3.614, 5.625, 8.979], [2.352, 5.789, 1.68], [0.707, 8.365, 2.426], [1.196, 4.144, 9.968], [4.487, 3.308, 4.25], [6.619, 0.703, 5.036], [0.046, 8.241, 9.301]], "O": [[2.148, 5.688, 9.975], [3.13, 4.483, 4.382], [7.557, 1.765, 3.81], [1.024, 1.008, 7.879], [5.175, 1.804, 5.009], [8.589, 1.754, 1.507], [5.306, 8.233, 1.351], [2.404, 2.983, 8.944], [7.614, 0.899, 6.548], [0.613, 4.449, 8.167], [0.863, 9.313, 6.033], [5.017, 1.992, 0.909], [7.98, 6.785, 2.625], [8.658, 4.845, 4.509], [1.501, 7.963, 8.302], [2.287, 7.561, 2.142], [4.206, 7.55, 6.443], [9.027, 6.783, 8.975], [0.097, 9.908, 0.068], [3.819, 9.657, 2.463], [8.83, 9.431, 2.557], [1.927, 6.695, 5.573], [9.501, 4.833, 0.519], [5.311, 9.586, 9.398], [9.53, 6.346, 6.501], [8.528, 8.895, 5.597], [3.095, 0.835, 0.036], [4.498, 7.152, 9.023], [0.045, 7.537, 0.964], [7.322, 5.685, 7.302], [0.272, 2.564, 0.015], [9.698, 1.068, 4.856], [2.042, 3.918, 1.546], [6.56, 0.386, 1.547], [7.1, 3.635, 1.074], [1.113, 0.034, 2.767], [0.77, 3.922, 5.429], [7.812, 8.383, 0.296], [4.161, 5.881, 1.787], [5.462, 3.614, 2.798], [5.343, 2.146, 8.042], [4.605, 4.309, 9.815], [9.637, 2.356, 6.839], [3.352, 9.777, 7.546], [6.493, 9.287, 3.994], [4.434, 7.222, 4.077], [3.419, 5.166, 7.284], [1.138, 5.476, 3.167], [5.499, 9.682, 6.187], [2.985, 2.201, 3.496], [2.82, 2.338, 6.346], [6.938, 7.108, 5.252], [6.663, 8.053, 7.981], [5.341, 4.697, 5.283], [7.522, 3.368, 6.134], [7.806, 1.171, 9.217], [10.043, 7.614, 3.903], [9.166, 9.048, 7.949], [3.074, 9.91, 4.983], [8.103, 3.639, 8.725], [0.03, 2.835, 3.226], [6.679, 6.005, 0.465]], "Ti": [[4.891, 8.704, 7.811], [2.15, 8.342, 6.702], [9.594, 0.264, 6.668], [3.875, 0.869, 6.156], [9.173, 3.059, 5.097], [7.197, 2.24, 7.746], [8.166, 7.674, 6.966], [4.178, 2.517, 9.441], [3.666, 5.811, 5.634], [6.116, 7.628, 9.965], [4.732, 0.068, 0.945], [8.6, 6.471, 0.964], [1.312, 1.117, 9.632], [1.311, 2.955, 7.165], [8.139, 0.095, 0.514], [0.333, 6.036, 4.775], [7.07, 5.143, 5.582], [8.062, 8.22, 3.827], [9.026, 5.21, 8.109], [9.535, 1.017, 3.083], [1.699, 3.626, 3.336], [6.655, 2.218, 2.148]]}}, "structure_relaxed_by_dft": {"cubic_cell_side_angstrom": 10.106, "positions_angstrom": {"Al": [[2.705, 0.48, 3.401], [5.449, 8.209, 5.091], [4.049, 7.656, 2.447], [8.695, 3.212, 0.345], [5.517, 4.752, 1.283], [3.619, 5.626, 8.972], [2.366, 5.787, 1.675], [0.714, 8.356, 2.429], [1.199, 4.146, 9.964], [4.476, 3.31, 4.255], [6.613, 0.721, 5.044], [0.035, 8.238, 9.313]], "O": [[2.157, 5.685, 9.971], [3.13, 4.493, 4.376], [7.572, 1.792, 3.827], [1.029, 1.017, 7.89], [5.169, 1.812, 5.012], [8.574, 1.75, 1.492], [5.295, 8.245, 1.328], [2.41, 3.007, 8.946], [7.625, 0.914, 6.534], [0.587, 4.439, 8.163], [0.887, 9.297, 6.06], [5.034, 2.005, 0.889], [7.961, 6.804, 2.63], [8.63, 4.826, 4.475], [1.497, 7.929, 8.329], [2.292, 7.559, 2.137], [4.234, 7.545, 6.454], [9.021, 6.774, 8.97], [0.085, 9.913, 0.066], [3.832, 9.659, 2.469], [8.831, 9.444, 2.565], [1.934, 6.69, 5.576], [9.521, 4.84, 0.537], [5.32, 9.6, 9.395], [9.504, 6.328, 6.482], [8.555, 8.889, 5.607], [3.1, 0.848, 0.042], [4.498, 7.155, 9.024], [0.034, 7.541, 0.966], [7.313, 5.691, 7.316], [0.273, 2.565, 0.021], [9.716, 1.054, 4.841], [2.052, 3.922, 1.544], [6.556, 0.396, 1.564], [7.111, 3.655, 1.108], [1.121, 0.019, 2.761], [0.744, 3.937, 5.406], [7.813, 8.379, 0.302], [4.175, 5.889, 1.793], [5.442, 3.614, 2.79], [5.335, 2.148, 8.027], [4.622, 4.321, 9.811], [9.647, 2.348, 6.821], [3.343, 9.763, 7.548], [6.51, 9.306, 4.015], [4.428, 7.24, 4.086], [3.425, 5.171, 7.277], [1.143, 5.474, 3.165], [5.493, 9.699, 6.196], [2.982, 2.206, 3.491], [2.816, 2.348, 6.334], [6.939, 7.119, 5.266], [6.669, 8.057, 7.992], [5.352, 4.697, 5.275], [7.547, 3.391, 6.163], [7.761, 1.119, 9.2], [10.048, 7.608, 3.901], [9.173, 9.048, 7.954], [3.077, 9.927, 4.976], [8.106, 3.611, 8.764], [0.025, 2.831, 3.202], [6.684, 6.004, 0.464]], "Ti": [[4.903, 8.718, 7.82], [2.156, 8.313, 6.739], [9.612, 0.258, 6.646], [3.864, 0.866, 6.163], [9.142, 3.047, 5.081], [7.196, 2.218, 7.771], [8.177, 7.672, 6.984], [4.18, 2.531, 9.437], [3.691, 5.816, 5.626], [6.12, 7.62, 9.95], [4.731, 0.075, 0.937], [8.591, 6.476, 0.98], [1.308, 1.113, 9.644], [1.308, 2.961, 7.156], [8.124, 0.085, 0.519], [0.354, 6.023, 4.787], [7.088, 5.153, 5.575], [8.074, 8.229, 3.84], [8.991, 5.188, 8.112], [9.557, 1.022, 3.065], [1.695, 3.629, 3.335], [6.648, 2.231, 2.163]]}}, "run_times": ["melt and quench on the learned potential PET-MAD-S 1.6, 6 runs (96 to 99 atoms): 3,731 to 5,355 s each on 4 vCPUs (AMD EPYC, Intel Xeon).", "r²SCAN+rVV10 relaxation in VASP, 6 runs (96 to 99 atoms): 1,215 to 3,074 s each on 16 vCPUs (AMD EPYC, Intel Xeon).", "r²SCAN response to a field in VASP, 4 runs (96 to 99 atoms): 789 to 1,846 s each on 16 vCPUs (AMD EPYC, Intel Xeon).", "r²SCAN+rVV10 force constants in VASP, 4 runs (96 to 99 atoms): 578 to 1,416 s each on 16 vCPUs (AMD EPYC, Intel Xeon).", "r²SCAN+rVV10 elastic constants in VASP, 6 runs (96 to 99 atoms): 891 to 3,131 s each on 16 vCPUs (AMD EPYC, Intel Xeon).", "HSE06 levels in VASP, 4 runs (96 to 99 atoms): 125 to 203 s each on 16 vCPUs (AMD EPYC, Intel Xeon).", "r²SCAN optical spectrum in VASP, 4 runs (96 to 99 atoms): 423 to 559 s each on 16 vCPUs (AMD EPYC, Intel Xeon)."]}